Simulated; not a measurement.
{"formula": "ZnMnIn4Se8", "space_group": "P-4", "property": "refractive index and optical absorption", "method": {"name": "r²SCAN+rVV10 by independent particles, moved to HSE06's gap, without excitons, local fields, phonons or spin–orbit coupling", "program": "dft", "known_error": "We have no test on magnets, and in our tests on 54 other crystals with direct gaps over 1.2 eV, it missed the refractive index measured below the gap by 3% on average."}, "notes": ["In a magnet one shift for all transitions is crude, and those within an ion's own shell, which colour many such crystals, are missing.", "Spin–orbit coupling, which is left out, may change the gap and this spectrum.", "The onsets share the error of HSE06's gap. In our tests on eight chalcogenides of divalent manganese, HSE06 missed the measured gap by 0.3 eV on average, and was about 1 eV too narrow in the one oxide.", "The remaining notes are on the crystal's structure and ground state.", "Without a U, the gap in r²SCAN+rVV10 of a compound with moments on an open d shell can be several times too narrow.", "r²SCAN+rVV10 can choose the wrong magnetic order, or give one to a crystal that really has none."], "caution": "Some of these results are doubtful; see the notes after them.", "structure": {"cell": {"a": 5.743, "c": 11.553}, "sites": [["Zn", "1a", 0, 0, 0], ["Mn", "1d", 0.5, 0.5, 0.5], ["In", "1b", 0, 0, 0.5], ["In", "1c", 0.5, 0.5, 0], ["In", "2g", 0, 0.5, 0.2475], ["Se", "4h", 0.2168, 0.2632, 0.8697], ["Se", "4h", 0.2327, 0.7219, 0.6345]], "relaxed_in": "r²SCAN+rVV10", "starting_structure": "a guess, made by putting other elements into a structure that a learned potential had relaxed, and scaling its cell"}, "values": {"refractive_index_at_long_wavelengths": 2.58, "electronic_permittivity": 6.66, "refractive_index_at_589_nm": 2.94, "refractive_index_at_589_nm_by_polarisation": {"across c": 2.96, "along c": 2.9}, "birefringence_at_long_wavelengths": 0.034, "birefringence_at_589_nm": 0.07, "abbe_number": null, "onset_of_direct_absorption_at_1_per_μm_eV": 2.05, "onset_above_band_gap_eV": 0.06, "onset_of_direct_absorption_at_10_per_μm_eV": 2.96, "direct_absorption_at_589_nm_per_μm": 2.1, "efficiency_of_an_ideal_solar_cell_0.5_μm_thick_by_direct_absorption_percent": 21.1}, "ground_state": {"method": "r²SCAN+rVV10", "program": "dft", "energy_above_hull_meV_per_atom": 2, "magnetic_order": "antiferromagnetic"}, "notes_on_the_results": {"notes": ["Every transition is moved up by 0.55 eV, which makes the least direct gap 1.99 eV, as in HSE06. That is also its band gap.", "The transition across r²SCAN+rVV10's least direct gap is allowed: its Kane energy 2|p|²/m is 2.36 eV, as a mean over polarisations (3.5 across c and 0.00 along c). Another strong transition lies only 0.06 eV higher, and isn't counted.", "The polarisations' onsets lie close together: their spread, from where one reaches 1 per μm to where all do, is 0.06 eV.", "Up to 9 eV, the mean ε₂, smoothed by 0.1 eV, has a peak of 9.3 at 6.2 eV.", "Light of 589 nm lies above the direct gap, so the index there is the real part of a complex one, which we haven't tested and which can change fast with the wavelength. The mean index rises by 0.1467 from 656 to 486 nm, for an Abbe number of 13.2, which doesn't count, since the crystal absorbs at or near those wavelengths.", "Sunlight (AM1.5G) offers 14.9 mA/cm² above the band gap of 1.99 eV, of which a film 500 nm thick on a mirror, with no reflection at its front, absorbs 13.6. With only the radiative loss of a perfect absorber with that gap, a film's efficiency would be 21.1%.", "The order of its spins splits polarisations that the given structure makes alike, so the spread of the onsets is unsure, and the birefringence may owe something to that order."]}, "run_times": {"this_property": ["HSE06 single point with band energies (28 atoms, 12 k-points, bands at 3 k-points, spin-polarised): 96 s on 32 vCPUs (AMD EPYC).", "r²SCAN+rVV10 single point with independent-particle optics (28 atoms, 64 k-points, 353 bands, k·p interpolation between the k-points, spin-polarised): 3.9 min on 16 vCPUs (AMD EPYC).", "r²SCAN+rVV10 single point with independent-particle optics (28 atoms, 64 k-points, 1 k-point for the optics, 53 empty bands, spin-polarised): 3.0 min on 16 vCPUs (AMD EPYC).", "Together these used 2.7 vCPU-hours."]}}